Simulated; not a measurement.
{"material": "amorphous Sn₄₉Zn₂₆Al₁₈In₇ oxide", "nominal_atomic_percent": {"Al": 6.88, "In": 2.68, "O": 61.76, "Sn": 18.74, "Zn": 9.94}, "how_its_cells_were_made": "The learned potential PET-MAD-S 1.6 cooled 6 melts of about 101 atoms (starting temperature 3200 to 3900 K) at 70 to 86 K/ps, with its pressure corrected to DFT's, to 45% of their starting temperature, and then to 300 K in a few ps. VASP, in r²SCAN+rVV10 without spin, then relaxed each glass's atoms and volume at 0 K. Springs kept the hot anions from pairing. So fast a quench leaves more disorder than a real glass has, and the composition may really crystallise or unmix.", "cell": "Number 1 of 6. One cell's values scatter about the glass's.", "atoms_in_the_cell": {"Al": 7, "In": 3, "O": 63, "Sn": 19, "Zn": 10}, "structure": {"method": "A learned potential's quench, last relaxed in r²SCAN+rVV10 by our DFT code.", "cubic_cell_side_angstrom": 10.81, "positions_angstrom": {"Al": [[6.48, 0.02, 5.47], [1.13, 6.55, 4.41], [1.71, 0.43, 2.31], [1.56, 2.71, 7.34], [10.17, 0.28, 4.44], [9.5, 3.28, 8.95], [0.22, 8.48, 2.82]], "In": [[8.0, 5.88, 9.96], [9.06, 10.06, 0.38], [6.84, 2.79, 7.88]], "O": [[6.78, 7.21, 5.67], [6.35, 1.0, 4.01], [7.91, 6.46, 3.38], [0.82, 9.85, 7.35], [9.37, 5.01, 5.75], [3.04, 8.28, 6.93], [7.21, 1.35, 9.46], [3.33, 0.35, 3.3], [1.12, 6.2, 6.14], [10.16, 4.05, 2.63], [4.32, 2.74, 4.87], [1.26, 6.81, 0.99], [4.04, 6.57, 1.43], [9.39, 8.5, 1.7], [5.04, 9.87, 5.08], [6.08, 8.77, 7.57], [7.75, 9.62, 5.23], [5.52, 4.94, 4.45], [5.32, 1.39, 1.69], [9.93, 9.5, 3.85], [6.43, 6.51, 0.23], [4.39, 9.35, 1.32], [2.2, 5.34, 3.67], [6.53, 4.55, 6.78], [8.48, 6.79, 8.19], [10.66, 10.58, 9.83], [9.7, 7.8, 6.1], [2.14, 2.48, 2.8], [9.74, 5.75, 0.23], [2.75, 8.83, 10.05], [4.31, 7.53, 4.11], [1.06, 0.4, 4.11], [0.76, 7.06, 8.65], [8.15, 0.95, 1.17], [4.63, 4.05, 2.3], [9.41, 1.7, 3.76], [1.42, 9.45, 1.86], [1.52, 3.82, 0.39], [7.82, 3.86, 9.56], [4.78, 2.95, 7.9], [8.81, 2.84, 7.34], [10.59, 6.81, 3.34], [5.0, 3.36, 10.64], [9.9, 2.69, 10.59], [6.67, 9.18, 2.55], [8.5, 9.91, 8.1], [4.35, 6.14, 6.76], [10.61, 4.67, 8.59], [1.55, 8.24, 4.18], [4.7, 0.12, 9.15], [2.63, 4.2, 7.09], [7.17, 9.42, 10.41], [2.53, 1.34, 6.57], [6.4, 0.79, 7.01], [7.37, 3.34, 1.84], [0.15, 1.07, 1.5], [9.68, 0.79, 6.02], [0.08, 2.03, 8.35], [2.54, 0.97, 0.66], [0.73, 2.92, 5.68], [2.36, 2.26, 9.03], [2.79, 5.57, 9.45], [7.64, 3.45, 4.57]], "Sn": [[6.0, 2.92, 3.44], [2.75, 8.08, 1.07], [10.15, 0.22, 7.85], [6.55, 10.38, 8.75], [5.11, 10.42, 2.98], [8.23, 8.45, 3.54], [9.4, 2.4, 1.85], [2.54, 6.36, 7.6], [10.2, 6.2, 7.22], [7.98, 8.34, 6.89], [4.1, 5.8, 3.27], [7.44, 5.4, 5.13], [2.46, 1.8, 4.64], [0.94, 1.84, 10.48], [4.58, 4.19, 6.3], [4.84, 8.02, 5.97], [0.83, 5.57, 10.3], [9.52, 2.92, 5.43], [6.65, 2.18, 0.34]], "Zn": [[6.13, 8.3, 0.83], [1.6, 9.14, 5.8], [9.45, 5.82, 2.16], [3.64, 2.52, 1.39], [3.91, 1.17, 7.84], [3.67, 10.49, 10.61], [5.18, 5.14, 0.57], [1.25, 4.16, 2.38], [1.22, 9.0, 9.01], [3.57, 3.76, 9.32]]}}, "density": {"method": "The volume that VASP's r²SCAN+rVV10 gave after the learned potential's quench.", "known_error": "It was 4% from the measured density (root mean square) in 45 oxide glasses and dense films.", "g_per_cm3": 5.85}, "thermal_conductivity": {"method": "Calculated by the harmonic theory of Allen and Feldman, in r²SCAN+rVV10 without spin, by our plane-wave PAW DFT code. That relaxed the cell's atoms again at its volume, to 0.003 eV/Å, and found its force constants by perturbation theory, at 500 eV and Γ. They were interpolated to 4×4×4 wavevectors, with the long-ranged forces of the Born charges. A mode's diffusivity sums its couplings to the others by the heat flux, and we gave that sum's delta function a Gaussian's standard deviation of 1.1 meV, which is four spacings of the lower half of the modes. The modes have Bose–Einstein statistics, and the structure is frozen at every temperature. Anharmonicity, the long free paths of sound waves, any electrons' heat and a film's interfaces are left out.", "known_error": "It usually reads low, and it failed its check on films. For about 55 bulk oxide glasses at room temperature, it gave a median 0.8 of the measured value, and 0.65 to 1.1 for eight in ten. About a quarter of those were measured as diffusivities, which we multiplied by our own heat capacities. For 19 oxide and nitride films the median was 0.8 too, but that range was 0.5 to 1.6, and it predicted the changes between one laboratory's films no better than assuming none. In–Zn and In–Ga–Zn oxides read 0.45 to 0.75, and no oxide of Hf or Zr could be checked. Other temperatures are nearly unchecked, and the cold values can be much lower still, as Si₃N₄'s was at 100 K.", "at_300_k_w_per_m_k": 0.768, "along_x_y_and_z_at_300_k_w_per_m_k": [0.793, 0.736, 0.774], "by_temperature_w_per_m_k": {"100 K": 0.41, "150 K": 0.549, "200 K": 0.648, "250 K": 0.718, "300 K": 0.768, "400 K": 0.829, "500 K": 0.864, "600 K": 0.884}}, "dielectric_response": {"method": "Perturbation theory in r²SCAN+rVV10 by our DFT code, on a shifted 2×2×2 mesh, with the ions' part from the harmonic modes at Γ. One soft mode can dominate that part in a cell.", "known_error": "These weren't themselves checked against measurements. In 356 oxide cells both constants were a median 2% above those of a method in VASP, whose static constant erred by about 25% against measured oxides. That one was 1.6 to 1.8 times too high for five of nine films with much La or Zr, and only 0.4 to 0.6 of the four highest measured constants, those of Nb₂O₅, SrTa₂O₆, LaLuO₃ and a bismuth borate.", "electronic_dielectric_constant": 3.97, "static_dielectric_constant": 14.3, "mean_born_charges_e": {"Al": 2.88, "In": 3.16, "O": -2.03, "Sn": 4.02, "Zn": 2.17}}, "run_times": ["r²SCAN+rVV10 relaxation, perturbation theory with a field and Allen–Feldman sums in our DFT code (102 atoms): 654 s on 16 vCPUs (AMD EPYC)."]}